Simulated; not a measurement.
{"formula": "TaCoRuZn", "space_group": "F-43m", "property": "relaxed structure and formation energy", "method": {"name": "r²SCAN", "program": "dft", "known_error": "On magnetic metals in our tests, it missed measured formation enthalpies by 0.08 eV per atom and volumes by 2% on average. Its competing phases and elements may have used any of our builds. Put on one zero, their energies agreed within 0.13 meV per atom in nine of ten, but about one magnetic run in fifty ended in another state."}, "notes": ["A learned potential took the relaxation's first steps, and DFT finished it. No distortion of lower symmetry was looked for, except any that an order of spins or orbitals brings, so the crystal may be unstable against one.", "The values with spin–orbit coupling rest on a further run, with no atom moved and the spins started along c. All the others leave it out.", "The hull is built from a list of measured and predicted phases of these elements, in the same method. Most of those were relaxed by a learned potential and then loosely by DFT, which in a few left the potential's cell as it was.", "In our tests the cohesive energies of 22 transition metals missed by 0.4 eV per atom on average, and a compound carries its elements' errors in proportion.", "The states at the Fermi level are averaged over about 0.1 eV.", "Our list of phases has no other structure of this formula, so none was compared.", "r²SCAN puts the magnetic metals Cr, Fe and Co too low in energy beside many of their compounds, so one that has been made can seem unstable, most of all where that element is among its competing phases. In our tests, the formation energies of CoSb, Co₂P, Zr₂Co, HfCo₂, FeGe, FeSi and Cr₃Si lay about 0.1 to 0.2 eV per atom above measured ones, but those of Pt's alloys with Cr or Fe (CrPt₃, FePt, FePt₃ and Fe₃Pt) lay about as far below."], "caution": "Some of these results are doubtful; see the notes after them.", "values": {"formation_energy_eV_per_atom": -0.29, "energy_above_hull_meV_per_atom": 25, "cohesive_energy_eV_per_atom": 5.4, "band_gap_eV": 0.0, "states_at_fermi_level_per_eV_per_atom": 0.13, "unenhanced_sommerfeld_coefficient_mJ_per_K2_per_mol_of_atoms": 0.3, "density_g_per_cm3": 12.43, "volume_Å3_per_atom": 13.57, "magnetic_order": "antiferromagnetic", "kind_of_order_is_decided_in_this_method": false, "net_moment_μB_per_formula_unit": 0.0, "formation_energy_with_spin_orbit_eV_per_atom": -0.295, "band_gap_with_spin_orbit_eV": 0.0, "states_at_fermi_level_with_spin_orbit_per_eV_per_atom": 0.13, "dimensions_of_bonding": 3, "is_polar": false, "nearest_neighbours_Å": {"Co–Zn": 2.6, "Ta–Co": 2.6, "Ta–Ru": 2.6}, "neighbours": {"Ta": "4 Co at 2.60 Å, 4 Ru at 2.60 Å and 6 Zn at 3.01 Å", "Co": "4 Ta at 2.60 Å, 4 Zn at 2.60 Å and 6 Ru at 3.01 Å", "Ru": "4 Ta at 2.60 Å, 4 Zn at 2.60 Å and 6 Co at 3.01 Å", "Zn": "4 Co at 2.60 Å, 4 Ru at 2.60 Å and 6 Ta at 3.01 Å"}, "lowest_mixture_of_other_formulas": [{"formula": "Ta2Ru3Zn", "space_group": "P4/mmm", "share_of_atoms": 0.474, "formation_energy_eV_per_atom": -0.466, "structure_is_from": "Alexandria"}, {"formula": "TaCo2Zn", "space_group": "Fm-3m", "share_of_atoms": 0.368, "formation_energy_eV_per_atom": -0.216, "structure_is_from": "the Materials Project"}, {"formula": "RuZn6", "space_group": "Fm-3m", "share_of_atoms": 0.092, "formation_energy_eV_per_atom": -0.162, "structure_is_from": "OQMD"}, {"formula": "Co", "share_of_atoms": 0.066}], "energy_above_that_mixture_meV_per_atom": 25}, "structure": {"cell": {"a": 6.011}, "sites": [["Ta", "4a", 0, 0, 0], ["Co", "4c", 0.25, 0.25, 0.25], ["Ru", "4d", 0.75, 0.75, 0.75], ["Zn", "4b", 0.5, 0.5, 0.5]], "relaxed_in": "r²SCAN", "before_relaxation": {"source": "a calculated one from the Open Quantum Materials Database", "space_group": "F-43m", "cell": {"a": 6.07}, "sites": [["Ta", "4a", 0, 0, 0], ["Co", "4c", 0.25, 0.25, 0.25], ["Ru", "4d", 0.75, 0.75, 0.75], ["Zn", "4b", 0.5, 0.5, 0.5]]}}, "notes_on_the_results": {"notes": ["The formation energy is relative to bcc Ta, ferromagnetic fcc Co (lower in r²SCAN than its usual form), hcp Ru and hcp Zn.", "The magnetic order is undecided, since the lowest states are too close to rank with confidence. Only some starts reach its moments, and DFT often gives such a metal moments that the real one lacks, so this one's may not be real.", "Its electrons could fill whole bands, but these overlap the next by at least 0.85 eV."]}, "run_times": {"relaxation_and_ground_state": ["The learned potential PET-OMat, first guess at the structure, which DFT may not use (4 atoms): 11 s on 4 vCPUs (Intel Xeon).", "r²SCAN single point, 7 runs: from 8 s (4 atoms, 8×8×8 k-mesh, light settings) to 58 s (8 atoms, 256 k-points, spin-polarised, light settings) on 4 vCPUs (Intel Xeon), summing to 2.4 min.", "r²SCAN single point (8 atoms, 2,048 k-points, spin-polarised): 48 s on 16 vCPUs (Intel Xeon).", "r²SCAN relaxation, 5 runs (4 atoms): from 16 s (9×9×9 k-mesh, spin-polarised, 2 steps) to 38 s (16×16×16 k-mesh, 4 steps) on 4 vCPUs (Intel Xeon), summing to 2.1 min.", "r²SCAN relaxation, 2 runs (4 atoms, 16×16×16 k-mesh, spin-polarised, 4 steps): 19 to 20 s each on 16 vCPUs (Intel Xeon).", "r²SCAN single point with band energies (8 atoms, 2,048 k-points, bands at 207 k-points, spin-polarised): 85 s on 16 vCPUs (Intel Xeon).", "r²SCAN single point with density of states (8 atoms, 245 k-points, 1,960-point k-mesh for the density of states, spin-polarised): 31 s on 16 vCPUs (Intel Xeon).", "r²SCAN+SOC single point with density of states (8 atoms, 245 k-points, 1,960-point k-mesh for the density of states): 45 s on 16 vCPUs (Intel Xeon).", "Together these used 85 vCPU-minutes."]}}